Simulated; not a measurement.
{"formula": "Li6RuH8", "space_group": "Fm-3m", "property": "band gap", "method": {"name": "HSE06, without phonons or spin–orbit coupling, but for the values that name the coupling", "program": "dft", "known_error": "In our tests on 13 compounds of Ru, Rh or Os without moments, to which it gave under 2.3 eV, HSE06's gap was always wider than the measured one, by 0.35 eV on average."}, "notes": ["If this gap lies between the filled and the empty d levels of Ru, excitations within that shell can absorb light far below it."], "values": {"band_gap_eV": 2.61, "gap_type": "direct", "valence_top_at": "X", "conduction_bottom_at": "X", "least_direct_gap_eV": 2.61, "band_gap_with_spin_orbit_eV": 2.61}, "structure": {"cell": {"a": 7.953}, "sites": [["Li", "24d", 0, 0.25, 0.25], ["Ru", "4a", 0, 0, 0], ["H", "8c", 0.25, 0.25, 0.25], ["H", "24e", 0.2173, 0, 0]], "relaxed_in": "r²SCAN", "starting_structure": "a calculated one, made by putting other elements into a structure from the Materials Project or the Crystallography Open Database and relaxing it with the learned potential PET-OMat"}, "ground_state": {"method": "r²SCAN", "program": "dft", "energy_above_hull_meV_per_atom": 13, "band_gap_eV": 1.61, "magnetic_order": "none"}, "notes_on_the_results": {"notes": ["Spin–orbit coupling doesn't change the gap in r²SCAN on this structure, and so is taken not to change HSE06's."]}, "run_times": {"this_property": ["HSE06 single point (15 atoms, 4×4×4 k-mesh): 7 s on 16 vCPUs (Intel Xeon).", "r²SCAN+SOC single point with band energies (15 atoms, 4×4×4 k-mesh, with a search for the band edges over many further k-points): 4 s on 16 vCPUs (Intel Xeon).", "Together these used 2.9 vCPU-minutes.", "Of these, the runs added for a study of the band edges with spin–orbit coupling (methods run: r²SCAN+SOC) used 64 vCPU-seconds.", "A calculation may also rest on runs that weren't added for it."]}}